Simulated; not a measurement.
{"formula": "Zr4Zn3", "space_group": "P6/mmm", "property": "Bader charges", "method": {"name": "r²SCAN, with Bader's analysis of the density", "program": "our DFT code", "known_error": "In our tests on over 100 crystals, our DFT code's and VASP's mean charges of an element differed by 0.01 e in the median, and by about 0.3 e at most, in perchlorates, where our DFT code's match a calculation with all the electrons."}, "notes": ["Sites are numbered by element in the order of the structure's list, and are given only where an element's atoms differ by 0.05 e or more.", "A Bader charge is not an oxidation state: in a salt it's usually smaller, and in an alloy it also counts how the atoms share the space.", "Our own script averages the atoms' charges, and gives any maximum of the density on a bond between two like atoms of a non-metal or metalloid to those atoms.", "Electrons between the atoms, as in an electride, count as an atom's unless the density has a maximum there."], "caution": "The crystal's structure or ground state is in some doubt; see the notes after the results.", "values": {"mean_charges_e": {"Zr": 0.64, "Zn": -0.85}, "charges_of_unlike_sites_e": {"Zr1": 0.71, "Zr2": 0.56}, "mean_basin_volumes_Å3": {"Zr": 18.9, "Zn": 18.7}}, "structure": {"cell": {"a": 5.297, "c": 5.427}, "sites": [["Zr", "2c", "1/3", "2/3", 0], ["Zr", "2e", 0, 0, 0.2447], ["Zn", "3g", 0.5, 0, 0.5]], "relaxed_in": "r²SCAN", "starting_structure": "a calculated one, made by putting other elements into a structure from the Materials Project or the Crystallography Open Database and relaxing it with the learned potential PET-OMat"}, "ground_state": {"method": "r²SCAN", "program": "our DFT code", "energy_above_hull_meV_per_atom": 19, "magnetic_order": "antiferromagnetic"}, "notes_on_the_results": {"notes": ["The remaining notes are on the crystal's structure and ground state.", "DFT often gives a metal weak moments that the real one lacks, so this one's may not be real."]}, "run_times": {"this_property": ["Our DFT code, r²SCAN single point with Bader charges (14 atoms, 500 k-points, spin-polarised): 57 s on 16 vCPUs (AMD EPYC)."]}}